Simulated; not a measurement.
{"formula": "WCoNi2", "space_group": "I-4m2", "property": "relaxed structure and formation energy", "method": {"name": "r²SCAN", "program": "dft", "known_error": "On magnetic metals in our tests, it missed measured formation enthalpies by 0.08 eV per atom and volumes by 2% on average. Its competing phases and elements may have used any of our builds. Put on one zero, their energies agreed within 0.13 meV per atom in nine of ten, but about one magnetic run in fifty ended in another state."}, "notes": ["A learned potential took the relaxation's first steps, and DFT finished it. No distortion of lower symmetry was looked for, except any that an order of spins or orbitals brings, so the crystal may be unstable against one.", "The values with spin–orbit coupling rest on a further run, with no atom moved and the spins started along c. All the others leave it out.", "The hull is built from a list of measured and predicted phases of these elements, in the same method. Most of those were relaxed by a learned potential and then loosely by DFT, which in a few left the potential's cell as it was.", "In our tests the cohesive energies of 22 transition metals missed by 0.4 eV per atom on average, and a compound carries its elements' errors in proportion.", "The states at the Fermi level are averaged over about 0.1 eV.", "A label such as Ni1 counts that element's sites, in the structure's order.", "The formation energy is relative to bcc W, ferromagnetic fcc Co (lower in r²SCAN than its usual form) and ferromagnetic fcc Ni.", "Our list of phases has no other structure of this formula, so none was compared.", "r²SCAN puts the magnetic metals Cr, Fe and Co too low in energy beside many of their compounds, so one that has been made can seem unstable, most of all where that element is among its competing phases. In our tests, the formation energies of CoSb, Co₂P, Zr₂Co, HfCo₂, FeGe, FeSi and Cr₃Si lay about 0.1 to 0.2 eV per atom above measured ones, but those of Pt's alloys with Cr or Fe (CrPt₃, FePt, FePt₃ and Fe₃Pt) lay about as far below.", "r²SCAN can give a metal moments that are too large, or that the real one lacks, and can choose the wrong order."], "values": {"formation_energy_eV_per_atom": 0.015, "energy_above_hull_meV_per_atom": 61, "cohesive_energy_eV_per_atom": 5.48, "band_gap_eV": 0.0, "states_at_fermi_level_per_eV_per_atom": 0.61, "unenhanced_sommerfeld_coefficient_mJ_per_K2_per_mol_of_atoms": 1.43, "density_g_per_cm3": 12.91, "volume_Å3_per_atom": 11.58, "magnetic_order": "antiferromagnetic", "kind_of_order_is_decided_in_this_method": true, "net_moment_μB_per_formula_unit": 0.0, "formation_energy_with_spin_orbit_eV_per_atom": 0.021, "band_gap_with_spin_orbit_eV": 0.0, "states_at_fermi_level_with_spin_orbit_per_eV_per_atom": 0.61, "dimensions_of_bonding": 3, "is_polar": false, "nearest_neighbours_Å": {"Co–Ni": 2.54, "W–Co": 2.54, "W–Ni": 2.54}, "neighbours": {"W": "4 Co at 2.54 Å and 8 Ni at 2.54 Å [cuboctahedron]", "Co": "4 W at 2.54 Å and 8 Ni at 2.54 Å [cuboctahedron]", "Ni1": "4 Co at 2.54 Å, 4 Ni at 2.54 Å and 4 W at 2.54 Å [cuboctahedron]", "Ni2": "4 W at 2.54 Å, 4 Ni at 2.54 Å and 4 Co at 2.54 Å [cuboctahedron]"}, "shortest_distances_of_other_pairs_Å": {"W–W": 3.59, "Co–Co": 3.59}, "lowest_mixture_of_other_formulas": [{"formula": "WNi3", "space_group": "Pmmn", "share_of_atoms": 0.667, "formation_energy_eV_per_atom": -0.068, "structure_is_by_analogy": true}, {"formula": "Co", "share_of_atoms": 0.25}, {"formula": "W", "share_of_atoms": 0.083}], "energy_above_that_mixture_meV_per_atom": 61}, "structure": {"cell": {"a": 3.594, "c": 7.171}, "sites": [["W", "2a", 0, 0, 0], ["Co", "2c", 0, 0.5, 0.25], ["Ni", "2b", 0, 0, 0.5], ["Ni", "2d", 0, 0.5, 0.75]], "relaxed_in": "r²SCAN", "before_relaxation": {"source": "a calculated one from the Alexandria database", "space_group": "I-4m2", "cell": {"a": 3.626, "c": 7.222}, "sites": [["W", "2a", 0, 0, 0], ["Co", "2c", 0, 0.5, 0.25], ["Ni", "2b", 0, 0, 0.5], ["Ni", "2d", 0, 0.5, 0.75]]}}, "run_times": {"relaxation_and_ground_state": ["The learned potential PET-OMat, first guess at the structure, which DFT may not use (4 atoms): 7 s on 4 vCPUs (AMD EPYC).", "r²SCAN single point, 8 runs: from 6 s (4 atoms, 972 k-points, light settings) to 60 s (8 atoms, 968 k-points, spin-polarised) on 4 vCPUs (AMD EPYC), summing to 3.4 min.", "r²SCAN single point, 4 runs (spin-polarised): from 11 s (8 atoms, 512 k-points, light settings) to 33 s (16 atoms, 512 k-points) on 16 vCPUs, summing to 93 s.", "r²SCAN relaxation (4 atoms, 864 k-points, spin-polarised, 5 steps): 22 s on 4 vCPUs (AMD EPYC).", "r²SCAN relaxation, 3 runs (spin-polarised): from 16 s (8 atoms, 432 k-points, 5 steps) to 36 s (16 atoms, 243 k-points, 6 steps) on 16 vCPUs (AMD EPYC), summing to 82 s.", "r²SCAN single point with band energies (8 atoms, 968 k-points, bands at 234 k-points, spin-polarised): 24 s on 16 vCPUs (AMD EPYC).", "r²SCAN single point with density of states (8 atoms, 216 k-points, 1,728-point k-mesh for the density of states, spin-polarised): 15 s on 16 vCPUs (AMD EPYC).", "r²SCAN+SOC single point with density of states (8 atoms, 216 k-points, 1,728-point k-mesh for the density of states): 26 s on 16 vCPUs (AMD EPYC).", "Together these used 79 vCPU-minutes."]}}